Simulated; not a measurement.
{"formula": "TaAsO4", "space_group": "P-1", "property": "band gap under pressure", "method": {"name": "r²SCAN, from cells of slightly less and more volume with the shape and atoms relaxed, at 0 K", "program": "dft", "known_error": "In our tests of r²SCAN on nine mostly stiff crystals without moments, the gap's dE/d ln V was on average 1.0 eV from the measured one and its dE/dP 7 meV per GPa, though a soft crystal's error per GPa can be many times that."}, "notes": ["The slopes leave out spin–orbit coupling, which can change them.", "The remaining notes are on the crystal's structure and ground state.", "In a wide-gap oxide of Ti, V, Nb, Ta, Mo or W, the gap in r²SCAN is typically 0 to 15% below the measured edge of absorption, by our tests."], "caution": "Some of these results are doubtful; see the notes after them.", "values": {"gap_slope_with_pressure_meV_per_GPa": -3.0, "gap_slope_with_log_volume_eV": 0.17, "least_direct_gap_slope_with_log_volume_eV": null, "hydrostatic_bulk_modulus_GPa": 55.7}, "structure": {"cell": {"a": 5.475, "b": 7.587, "c": 8.067, "alpha": 102.44, "beta": 91.42, "gamma": 93.42}, "sites": [["Ta", "2i", 0.2328, 0.3364, 0.2002], ["Ta", "2i", 0.2464, 0.3317, 0.6786], ["As", "2i", 0.1294, 0.8633, 0.1376], ["As", "2i", 0.2981, 0.875, 0.6684], ["O", "2i", 0.0189, 0.916, 0.8129], ["O", "2i", 0.0654, 0.8124, 0.3346], ["O", "2i", 0.0695, 0.5477, 0.7512], ["O", "2i", 0.1518, 0.2775, 0.954], ["O", "2i", 0.2684, 0.3392, 0.4534], ["O", "2i", 0.3973, 0.1006, 0.6749], ["O", "2i", 0.4462, 0.5391, 0.2115], ["O", "2i", 0.4864, 0.1609, 0.1769]], "relaxed_in": "r²SCAN", "starting_structure": "a guess, made by putting other elements into another crystal's structure, and relaxing or resizing it with learned potentials"}, "ground_state": {"method": "r²SCAN", "program": "dft", "energy_above_hull_meV_per_atom": 24, "band_gap_eV": 3.11, "band_gap_with_spin_orbit_eV": 3.06, "magnetic_order": "none"}, "notes_on_the_results": {"notes": ["With 2% less and more volume (steps of 0.02 in ln V), and the shape and atoms relaxed, the pressure changes by +1.23 and −1.00 GPa, which is a bulk modulus of 55.7 GPa. Each 1% of volume changes a by 0.24%, b by 0.28% and c by 0.48%, and the angles too.", "The r²SCAN gap changes by −6 meV when squeezed and by 0 meV when stretched, so dE/d ln V is 0.17 eV and dE/dP is −3.0 meV per GPa. The two sides differ, so that slope is rough.", "The least direct gap changes by 0 meV when squeezed and by −11 meV when stretched. Those make no single slope. The squeezed side alone gives a dE/d ln V of −0.02 eV and the stretched side −0.56, and neither counts as a result.", "A slope of under 1 eV in the volume is within the method's error, so even its sign is unsure."]}, "run_times": {"this_property": ["r²SCAN relaxation in a fixed cell, 11 runs (24 atoms, 120 k-points): from 26 s (4 steps) to 53 s (7 steps) on 16 vCPUs, summing to 7.7 min.", "r²SCAN single point with band energies, 3 runs (24 atoms, 36 k-points, bands at 68 k-points): 12 to 13 s each on 16 vCPUs (AMD EPYC), summing to 38 s.", "Together these used 2.2 vCPU-hours."]}}